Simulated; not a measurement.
{"formula": "BaSnO3", "space_group": "Pnma", "property": "electric field gradients and quadrupole couplings", "method": {"name": "r²SCAN", "program": "dft", "known_error": "In our tests on 74 crystals, 83 quadrupole couplings of various elements lay typically 10% from the measured ones, and within 25% four times in five, though small ones can be far off."}, "notes": ["The gradients are for atoms at rest. Vzz is the tensor's principal value of largest size. A coupling is the size of eQVzz/h, for the isotope's tabulated quadrupole moment Q (Stone, IAEA, INDC(NDS)-0833, 2021). A site's number counts its element's sites in the structure's order.", "Spin–orbit coupling is left out, which can move the gradients at and beside Sn. In our tests it moved some heavy elements' by next to nothing, and Bi's in Bi₂Se₃ by over half.", "The remaining notes are on the crystal's structure and ground state.", "The gap in r²SCAN is typically 20 to 30% too narrow, by our tests."], "caution": "Some of these results are doubtful; see the notes after them.", "values": {"sites": {"Ba": {"Vzz_1e21_V_per_m2": -7.1, "asymmetry": 0.92, "isotope": "137Ba", "quadrupole_coupling_size_MHz": 40.5, "highest_NQR_line_MHz": 23.0}, "Sn": {"Vzz_1e21_V_per_m2": -21.9, "asymmetry": 0.56}, "O1": {"Vzz_1e21_V_per_m2": -7.04, "asymmetry": 0.1, "Vzz_axis": "at 89° to its shortest bond (to Sn)", "isotope": "17O", "quadrupole_coupling_size_MHz": 4.36, "highest_NQR_line_MHz": 1.31}, "O2": {"Vzz_1e21_V_per_m2": 10.9, "asymmetry": 0.21, "Vzz_axis": "towards a neighbouring Sn", "isotope": "17O", "quadrupole_coupling_size_MHz": 6.74, "highest_NQR_line_MHz": 2.0}, "O3": {"Vzz_1e21_V_per_m2": 10.1, "asymmetry": 0.27, "Vzz_axis": "towards a neighbouring Sn", "isotope": "17O", "quadrupole_coupling_size_MHz": 6.24, "highest_NQR_line_MHz": 1.84}}}, "structure": {"cell": {"a": 13.733, "b": 4.203, "c": 6.334}, "sites": [["Ba", "4c", 0.1388, 0.25, 0.0874], ["Sn", "4c", 0.4144, 0.25, 0.0698], ["O", "4c", 0.057, 0.25, 0.5278], ["O", "4c", 0.3081, 0.25, 0.869], ["O", "4c", 0.4193, 0.25, 0.3737]], "relaxed_in": "r²SCAN", "starting_structure": "a calculated one from the Alexandria database"}, "ground_state": {"method": "r²SCAN", "program": "dft", "energy_above_hull_meV_per_atom": 174, "magnetic_order": "none"}, "notes_on_the_results": {"notes": ["By Löwdin's projections, O1's p orbital along the axis of Vzz holds 1.82 electrons, and the two across it 1.62 each on average; O2's p orbital along the axis of Vzz holds 1.50 electrons, and the two across it 1.76 each on average; O3's p orbital along the axis of Vzz holds 1.51 electrons, and the two across it 1.76 each on average. These counts move charge from anions to cations, so they compare only between sites with like neighbours, and to about 0.03 electron. In our tests such counts followed large changes of a gradient, but not always those of about 10%.", "Where the asymmetry is near 1, Vzz's sign and axis say little.", "The remaining notes are on the crystal's structure and ground state.", "The crystal lies 174 meV per atom above another structure of this formula, a measured one (COD 1538370) in space group Pm-3m."]}, "run_times": {"this_property": ["r²SCAN single point with electric field gradients (20 atoms, 112 k-points): 30 s on 4 vCPUs (Intel Xeon).", "r²SCAN single point (20 atoms, 112 k-points): 55 s on 4 vCPUs (Intel Xeon).", "Together these used 5.7 vCPU-minutes."]}}